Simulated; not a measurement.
{"formula": "ZnCm6Si2S14", "space_group": "P3", "property": "electric field gradients and quadrupole couplings", "method": {"name": "r²SCAN", "program": "dft", "known_error": "In our tests on 74 crystals, none a known magnet or with a U, 83 quadrupole couplings lay typically 10% from the measured ones, but small ones can be far off, and in four salts with nearly degenerate d orbitals Fe's Mössbauer splittings were mostly 1.6 to 3 times too large."}, "notes": ["The gradients are for atoms at rest. Vzz is the tensor's principal value of largest size. A coupling is the size of eQVzz/h, for the isotope's tabulated quadrupole moment Q (Stone, IAEA, INDC(NDS)-0833, 2021). A site's number counts its element's sites in the structure's order.", "Spin–orbit coupling is left out, which can move the gradients at and beside Cm. In our tests it moved some heavy elements' by next to nothing, and Bi's in Bi₂Se₃ by over half.", "The gradients are those of the magnetic state, whose order, uneven filling of the orbitals or slight distortion can give a site a gradient or an asymmetry that the structure's symmetry forbids. Where it makes a site's atoms differ, the largest is given. An NQR line leaves out the hyperfine field of that order, which would split it.", "The remaining notes are on the crystal's structure and ground state.", "Nearly all the compounds of Cm from which the hull is built are copies of like elements' compounds, so a missing competing phase is likelier than usual.", "The gap in r²SCAN is typically 20 to 30% too narrow, by our tests.", "With spin–orbit coupling a gap in r²SCAN is usually too narrow, so it needn't be nearer the real one than the gap without.", "r²SCAN can choose the wrong magnetic order, or give one to a crystal that really has none."], "caution": "Some of these results are doubtful; see the notes after them.", "values": {"sites": {"Zn": {"Vzz_1e21_V_per_m2": 0.26, "asymmetry": 0.0, "Vzz_axis": "along c", "isotope": "67Zn", "quadrupole_coupling_size_MHz": 0.779, "highest_NQR_line_MHz": 0.234}, "Cm1": {"Vzz_1e21_V_per_m2": null}, "Cm2": {"Vzz_1e21_V_per_m2": null}, "Si1": {"Vzz_1e21_V_per_m2": -1.12, "asymmetry": 0.0}, "Si2": {"Vzz_1e21_V_per_m2": -0.84, "asymmetry": 0.0}, "S1": {"Vzz_1e21_V_per_m2": 9.24, "asymmetry": 0.0, "isotope": "33S", "quadrupole_coupling_size_MHz": 15.5, "highest_NQR_line_MHz": 7.76}, "S2": {"Vzz_1e21_V_per_m2": 8.98, "asymmetry": 0.0, "isotope": "33S", "quadrupole_coupling_size_MHz": 15.1, "highest_NQR_line_MHz": 7.54}, "S3": {"Vzz_1e21_V_per_m2": 3.65, "asymmetry": 0.49, "isotope": "33S", "quadrupole_coupling_size_MHz": 6.13, "highest_NQR_line_MHz": 3.18}, "S4": {"Vzz_1e21_V_per_m2": 9.81, "asymmetry": 0.18, "isotope": "33S", "quadrupole_coupling_size_MHz": 16.5, "highest_NQR_line_MHz": 8.28}, "S5": {"Vzz_1e21_V_per_m2": 3.68, "asymmetry": 0.49, "isotope": "33S", "quadrupole_coupling_size_MHz": 6.18, "highest_NQR_line_MHz": 3.21}, "S6": {"Vzz_1e21_V_per_m2": 9.87, "asymmetry": 0.11, "isotope": "33S", "quadrupole_coupling_size_MHz": 16.6, "highest_NQR_line_MHz": 8.3}}}, "structure": {"cell": {"a": 10.046, "c": 5.705}, "sites": [["Zn", "1a", 0, 0, 0.0002], ["Cm", "3d", 0.126, 0.356, 0.2449], ["Cm", "3d", 0.3574, 0.2302, 0.7409], ["Si", "1b", "1/3", "2/3", 0.6602], ["Si", "1c", "2/3", "1/3", 0.1524], ["S", "1b", "1/3", "2/3", 0.027], ["S", "1c", "2/3", "1/3", 0.52], ["S", "3d", 0.0887, 0.2458, 0.7759], ["S", "3d", 0.11, 0.5866, 0.515], ["S", "3d", 0.2472, 0.1603, 0.2553], ["S", "3d", 0.5235, 0.1098, 0.0089]], "relaxed_in": "r²SCAN", "starting_structure": "a guess, made by putting other elements into another crystal's structure, with its cell estimated from like compounds, by learned potentials and a fit to DFT's volumes"}, "ground_state": {"method": "r²SCAN", "program": "dft", "energy_above_hull_meV_per_atom": 0, "magnetic_order": "ferrimagnetic", "kind_of_order_is_decided_in_this_method": false}, "notes_on_the_results": {"notes": ["In 10²¹ V/m², Vzz comes out as −24.7 (asymmetry 0.84) at Cm1 and −21.8 (asymmetry 0.90) at Cm2. That isn't given as a value, since the f shell may be partly filled, and this calculation can't be relied on for which of its orbitals are filled.", "Where the asymmetry is near 1, Vzz's sign and axis say little.", "The remaining notes are on the crystal's structure and ground state.", "The magnetic order is undecided, since the lowest states are too close to rank with confidence. Its opposed Cm moments are equal, as in an antiferromagnet, and it counts as ferrimagnetic only because no symmetry relates their sites."]}, "run_times": {"this_property": ["r²SCAN single point with electric field gradients (23 atoms, 112 k-points, spin-polarised): 80 s on 16 vCPUs (Intel Xeon)."]}}